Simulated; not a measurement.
{"defect": "a dangling bond on Si, backed by two Si and one O", "passivant": "F", "place": "0.5 Å into the Si from interface 1, the upper (001) face of Si under HfO₂", "stack": "HfO₂ on Si(001)", "series": ["one dangling bond's passivants (at H113, a dangling bond on Si, backed by two Si and one O) in a stack of HfO₂ on Si(001), by the passivant", "F on the dangling bonds in a stack of HfO₂ on Si(001)"], "model": "The clean cell has 237 atoms and is 10.9 × 10.9 Å in the plane. It repeats 17 Å of Si and 14 Å of amorphous HfO₂, with no vacuum. The cell is a periodic stack of 17 Å of Si(001), at its own r²SCAN lattice in the plane, and 14 Å of amorphous HfO₂, of about 10.0 g/cm³. The channel's two faces have 24 Si–O and 4 Si–H bonds, and 2 Si–Si between their own atoms. The film has just enough oxygen to close every shell. The learned potentials NEP89 and PET-MAD melted the film and cooled it over about 160 ps, with restraints that kept the faces' chosen bonds, the layers and a small dipole, and kept it from crystallising. It was chosen from several such quenches for a clean gap and a weak field in the channel, in r²SCAN. r²SCAN made and undid 24 defects in it, to let it settle, and relaxed its atoms and its period. A real interface has many local structures, and this is only one model.", "method": "Plane-wave PAW DFT in our DFT code, with waves that fade out about a cutoff of 510 eV and end at 561, the one k-point (¼, ¼, ¼) and 0.01 eV of Gaussian smearing. The meta-GGA r²SCAN and the screened hybrid HSE06 each relaxed all the atoms, at a fixed lattice. The learned potential PET-MAD, which knows no charge, relaxed 10 starts of the bare defect and 40 with the passivant, and proposed their forms. Rough neutral single points, and then the relaxed states' orbitals, suggested which charges could be stable with the Fermi level between about -1.6 and 2.7 eV on HSE06's scale below. No charge past ±4 was tried, nor past ±2 in a cell that differs from the clean one only by an O atom or an added H. r²SCAN relaxed the likeliest forms, and any that were built by rule, with the charge +1, 0 or −1 when bare and 0 with the passivant. In each charge that the passivated one held, it also relaxed any new form among the lowest two that another learned potential found from those forms and 32 or more distortions. For the passivated defect that search had two rounds, whose starts and forms are counted together, repeats included. The second had more and other distortions, and handed up to twice as many forms to r²SCAN. HSE06 relaxed the lowest of them, and further starts. Each charge's lowest state was then solved again with a free spin and a search for lower electronic states. A charge counts only if it stays at the defect, and its periodic images are removed by this study's own solution of Komsa and Pasquarello's model for layered dielectrics. The single points are only of the charges that HSE06 holds. So small a cell can't show a shallow level. A layer's band edges are calculated apart, in the same functional on a k-mesh, and lined up by the potential at its inner atoms. They are the bulk material's, and lack a thin layer's confinement, though a monolayer's are those of the lone sheet. A crystal's have r²SCAN's shift from spin–orbit coupling, which nothing else has, and a glass's lie in the tails of its bands. No energy has vibrations or temperature.", "known_errors": "Against 10 measured activation energies of H₂'s reaction with dangling bonds and of the H's loss, with zero-point terms, HSE06 was 0.35 eV off on average (16% of their size). That missed our marks, but beat predicting no change between like cases. The others' mean misses were: HISS 0.36 eV (17%), r²SCAN 0.39 eV (18%). At the Si and Ge of a channel, its barriers counted from H₂ in the gas were on average 0.33 eV too low (21%), and its energies to free an H atom 0.48 eV too high (18%). Some of the measured barriers count from H₂ dissolved in the oxide, which could move that first error by 0.1 eV (6%) either way. Those are all in Si, SiGe, SiC or SiO₂, and no other material's, passivant's or step's energy was checked. r²SCAN's anharmonic X–H stretches were on average 2.6% from 12 measured ones, some of them on free surfaces. That failed our check, as it did no better between like cases than predicting no change. Against 10 measured levels of dangling bonds at Si and SiC under SiO₂, HSE06 was 0.58 eV off on average (28% of the gap). That failed our check, as it did no better between like cases than predicting no change. On Si its +1/0 levels were on average 0.31 eV too low (28%), and its 0/−1 levels 0.13 eV too high (12%). On SiC those of a C adatom over a second-layer C, which may not be the measured centre, were 2.01 eV too high (62%). Against 46 measured levels of main-group defects in bulk crystals, placed in the middle of such stacks' channels, HSE06 gave a value for 43, and was 0.13 eV off on average (7% of the gap). That missed our marks, but beat predicting no change between like cases. Against 24 measured levels of transition metals placed likewise, HSE06 was 0.18 eV off on average (13% of the gap). That passed our check. Against 9 measured levels in insulators, which are less surely assigned, HSE06 gave a value for 7, and was 0.54 eV off on average (8% of the insulator's calculated gap), mostly too low. That missed our marks, but beat predicting no change between like cases. Against 36 measured valence offsets at insulators, HSE06 was 0.73 eV off on average (36% of their size), mostly too low. That missed our marks, but beat predicting no change between like cases. HSE06's isotropic hyperfine couplings were a median of 22% from 9 measured ones. That missed our marks, but beat predicting no change between like cases. This stack's HSE06 barrier for holes from Si into amorphous HfO₂, as a mean over its interfaces, is 0.20 eV (8%) under the median of 6 laboratories' measurements, which span 0.6 eV. This stack's HSE06 barrier for electrons from the valence edge of Si into amorphous HfO₂, as a mean over its interfaces, is 0.07 eV (2%) under one laboratory's measurement. A 4×4 k-mesh moved r²SCAN's formation energies of seven defects by up to 0.03 eV (about 1%) in a stack on Si that is 12 Å wide, and a Si vacancy's by 0.18 eV (about 5%) in one of 11 Å. The search for forms had one round unless the method says two, and it can miss a lower one, above all in a glass. After one round, a harder search put some charge over 0.1 eV lower in r²SCAN in 18 of 70 random defects, by 0.55 eV on average (19% of those formation energies) and up to 1.3. After two, a third round did so in 8 of 50 others, by 0.47 eV on average (23% of those formation energies) and up to 1.0. A state with fewer than two unpaired electrons had our DFT code's light search for lower electronic states, and its standard one lowered none of 180 such states. In 139 defects, VASP's r²SCAN levels on the same structures differed by 0.02 eV on average (0.8% of the first layer's HSE06 gap). In 73 cases drawn at random, a wider search from another seed found a passivated form over 0.1 eV lower in r²SCAN for 21, by up to 3.44 eV (74% of its binding energy). In 69 cases, VASP's r²SCAN binding energy on the same structures differed by 0.03 eV on average (0.5%).", "notes": ["The stack was built round an H atom at this site, so a larger passivant may have less room than one that was there as the insulator grew.", "In each charge the search preferred forms in which the passivant stays as a cap on that atom. One with other bonds can be lower.", "The lone interstitial: In HSE06's charge +1 it brings the new bonds Si43–F238 and Si52–F238. In HSE06's charge −1 it brings the new bond Si43–F238.", "With the passivant: No other charge was run, as no form had an orbital at the defect that could take one in that range. This cell can't show a shallow level.", "With the passivant: The defect may have further levels in its own layer's wider gap, since a charge whose orbital lies in the bands of Si can't be kept on it here."], "conventions": "Edges, levels and orbitals count from each functional's own valence edge of Si, where that layer comes nearest to the bare defect, though a lone interstitial inside that layer counts from the edge at its own place. A built-in field makes that edge vary with depth, which moves any energy that changes the charge. A binding energy is what it takes to remove the passivant, and a reaction energy is negative where passivation gives energy off. An energy at an edge or at mid-gap has the Fermi level there in Si, and each defect in its lowest held charge. Atoms keep their numbers in the clean stack, added ones follow those, and z runs across the layers. Each near atom is at its periodic image nearest the defect, so a bond may cross the cell's edge. An IAO charge is an atom's charge in our DFT code's intrinsic atomic orbitals.", "band_edges_eV": {"HSE06": {"Si": {"valence": 0.0, "conduction": 1.13}, "amorphous HfO₂": {"valence": -2.18, "conduction": 3.38}}, "HISS": {"Si": {"valence": 0.0, "conduction": 1.41}, "amorphous HfO₂": {"valence": -2.5, "conduction": 3.86}}, "TASK": {"Si": {"valence": 0.0, "conduction": 1.0}, "amorphous HfO₂": {"valence": -1.91, "conduction": 3.41}}, "r²SCAN": {"Si": {"valence": 0.0, "conduction": 0.76}, "amorphous HfO₂": {"valence": -1.67, "conduction": 2.78}}, "G₀W₀ from HSE06, in the bulk crystal, on HSE06's scale, with no like correction to the defect's levels": {"known_error": "G₀W₀'s edges aren't shown to be better than the hybrids'. It has no vertex terms or vibrations, its gap of Si is 1.41 eV, or 26% over the 1.12 measured at room temperature, and a start from r²SCAN made seven crystals' gaps 6 to 15% narrower.", "Si": {"valence": -0.55, "conduction": 0.86}}}, "binding_energy_eV": {"against a free F atom": {"with both in charge 0": {"HSE06": 6.09, "HISS": 6.22, "r²SCAN": 6.25}, "at the valence edge": {"HSE06": 5.8, "HISS": 5.8, "r²SCAN": 6.25}, "at mid-gap": {"HSE06": 6.09, "HISS": 6.22, "r²SCAN": 6.25}, "at the conduction edge": {"HSE06": 5.99, "HISS": 6.18, "r²SCAN": 6.25}}, "against interstitial F, as found at one place 7.9 Å into the Si": {"at the valence edge, where HSE06 gives that the charge +1": {"HSE06": 2.58, "r²SCAN": 3.05}, "at mid-gap, where HSE06 gives that the charge +1": {"HSE06": 3.43, "r²SCAN": 3.43}, "at the conduction edge, where HSE06 gives that the charge −1": {"HSE06": 3.39, "r²SCAN": 3.54}}}, "reaction_energy_at_mid-gap_eV": {"exchanging atoms with F₂ molecules": {"HSE06": -5.31, "HISS": -5.57, "r²SCAN": -5.39}, "from HF, giving off 1/2 H₂": {"HSE06": -2.41, "HISS": -2.53, "r²SCAN": -2.58}}, "effect on the gap of Si": {"bare, it has a deep level in the gap; with the passivant, it is neutral across the gap": ["HSE06", "HISS"], "bare, it is neutral across the gap; with the passivant, it is neutral across the gap": ["r²SCAN"]}, "lowest_held_charges_as_the_Fermi_level_rises_through_that_gap": {"bare": {"HSE06": ["+1", "0", "−1"], "HISS": ["+1", "0", "−1"], "TASK": ["0", "−1"], "r²SCAN": ["0"]}, "passivated": {"HSE06": ["0"], "HISS": ["0"], "r²SCAN": ["0"]}}, "charge_transition_levels_eV": {"bare": {"+1/0": {"HSE06": 0.29, "HISS": 0.42, "TASK": -0.03, "r²SCAN": 0.0}, "0/−1": {"HSE06": 1.03, "HISS": 1.36, "TASK": 0.91, "r²SCAN": 0.78}}, "passivated": "No deep level was found."}, "agreement_of_the_functionals": {"spread_of_the_binding_energy_at_mid-gap": "0.16 eV, or 3% of HSE06's binding energy", "all_give_the_reaction_with_the_elements_one_sign": true, "all_give_one_effect_on_the_gap": false}, "bare_at_mid-gap_in_HSE06": [{"charge": "0", "net_spin_moment_mu_B": 1, "atoms": [{"atom": "Si102", "bonds_angstrom": {"O107": 1.667, "Si94": 2.357, "Si93": 2.361}, "bond_angles_degrees": [107.6, 109.0, 112.9], "iao_charge": 0.51, "iao_charge_in_the_clean_stack": 0.67}], "largest_move_of_a_host_atom_angstrom": {"within 5 Å": 0.02, "beyond": 0.01}, "hirshfeld_spins": {"Si102": 0.56}, "hyperfine_couplings_MHz": [{"atom": "Si102", "isotope": "Si-29", "isotropic": -468.7, "principal_values": [-597.8, -406.0, -402.2]}, {"atom": "Si93", "isotope": "Si-29", "isotropic": -34.2, "principal_values": [-49.1, -27.6, -26.0]}, {"atom": "O107", "isotope": "O-17", "isotropic": -32.9, "principal_values": [-46.6, -26.4, -25.7]}, {"atom": "Si94", "isotope": "Si-29", "isotropic": -24.9, "principal_values": [-36.7, -20.0, -18.1]}], "localised_orbitals": [{"eV": -0.14, "spin": "up", "filling": 1.0, "share_on_the_near_atoms": 0.47, "largest_shares": {"Si102": 0.21, "Si93": 0.06, "Si85": 0.04, "Si74": 0.04}}, {"eV": 1.49, "spin": "down", "filling": 0.0, "share_on_the_near_atoms": 0.46, "largest_shares": {"Si102": 0.21, "Si94": 0.04, "Si93": 0.04, "Si85": 0.03}}], "included_correction_for_periodic_images_eV": 0.0}], "passivated_in_HSE06": [{"charge": "0", "net_spin_moment_mu_B": 0, "atoms": [{"atom": "F238", "bonds_angstrom": {"Si102": 1.604}, "iao_charge": -0.53}, {"atom": "Si102", "bonds_angstrom": {"F238": 1.604, "O107": 1.65, "Si93": 2.338, "Si94": 2.351}, "bond_angles_degrees": [105.3, 107.7, 108.9, 109.5, 110.9, 114.4], "iao_charge": 1.12, "iao_charge_in_the_clean_stack": 0.67}], "new_bonds_angstrom": {"Si102–F238": 1.6}, "largest_move_of_a_host_atom_angstrom": {"within 5 Å": 0.11, "beyond": 0.02}, "included_correction_for_periodic_images_eV": 0.0, "near_atoms_angstrom": {"F238": [0.37, 0.35, 0.62], "Si102": [-0.37, -0.35, -0.62], "O107": [-1.37, -1.52, -0.02], "Si93": [-1.47, 1.38, -1.74], "Si94": [1.24, -1.36, -2.01], "O139": [0.07, -1.79, 2.62], "O177": [-2.03, 0.33, 2.78], "O108": [2.57, -2.26, 0.73], "O227": [2.58, 0.16, 2.53], "O199": [0.51, 1.1, 3.43], "Si101": [-2.46, -2.67, -0.55], "Si97": [2.3, -2.96, -0.73], "Hf146": [2.1, 2.17, 2.67], "O110": [2.86, 2.75, 0.93], "Hf163": [-1.17, 2.27, 3.18], "Si85": [-2.77, 0.03, -3.19], "Hf185": [1.21, -0.67, 4.11], "O195": [0.57, 3.46, 2.58], "Si86": [-0.04, -2.63, -3.49]}}], "run_times": ["r²SCAN relaxation in our DFT code, 33 runs (236 to 238 atoms): 110 to 1,462 s each on 16 vCPUs (AMD EPYC, AMD EPYC 9755, AMD EPYC 9R45, Intel Xeon, Intel Xeon 6975P-C, Intel Xeon Platinum 8259CL, Intel Xeon Platinum 8488C).", "search of the defect's forms with the learned potential PET-MAD, 5 runs (236 to 238 atoms): 170 to 407 s each on 16 vCPUs (AMD EPYC, Intel Xeon).", "r²SCAN single point with a search for lower states in our DFT code, 7 runs (236 to 238 atoms): 206 to 1,104 s each on 16 vCPUs (AMD EPYC, AMD EPYC 9755, Intel Xeon 6975P-C, Intel Xeon Platinum 8259CL).", "r²SCAN rough single points on the proposed forms in our DFT code, 6 runs (236 to 238 atoms): 78 to 331 s each on 16 vCPUs (AMD EPYC, Intel Xeon, Intel Xeon 6975P-C).", "HSE06 relaxation in our DFT code, 2 runs (237 atoms): 712 to 1,044 s each on 16 vCPUs (AMD EPYC, AMD EPYC 9755).", "HSE06 single point with a search for lower states in our DFT code, 4 runs (236 to 237 atoms): 973 to 1,261 s each on 32 vCPUs (AMD EPYC).", "HSE06 relaxation in our DFT code, 3 runs (236 atoms): 26 to 41 s each on one H200.", "HISS single point with a search for lower states in our DFT code, 3 runs (236 to 237 atoms): 79 to 81 s each on one H100.", "HISS single point with a search for lower states in our DFT code (237 atoms): 1,365 s on 32 vCPUs (AMD EPYC).", "HISS single point with a search for lower states in our DFT code (236 atoms): 82 s on one H200.", "TASK single point with a search for lower states in our DFT code, 4 runs (236 to 237 atoms): 240 to 639 s each on 16 vCPUs (AMD EPYC).", "relaxations with a learned potential, and not DFT, 6 runs (237 to 238 atoms): 6 to 12 s each on one shared H100.", "HSE06 single point with a search for lower states in our DFT code, 4 runs (237 to 238 atoms): 59 to 63 s each on one H100.", "HSE06 relaxation in our DFT code, 4 runs (238 atoms): 21 to 85 s each on one H100."]}